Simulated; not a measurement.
{"property": "how strain changes a hop's barrier", "host": "orthorhombic Si2N2O", "formula": "Si2N2O", "defect": "an interstitial C", "symbol": "C_i", "method": "Plane-wave PAW DFT, in a supercell of 160 sites with one k-point away from Γ, Gaussian smearing of 0.01 eV and no symmetry, at 0 K and without vibrations, dispersion or spin–orbit coupling. The starts are the lowest form and the highest saddle of the lowest path for long-range travel that a search with elastic bands had found in r²SCAN, without strain and with an older build. r²SCAN relaxed the atoms to 0.005 eV/Å without strain, and to 0.01 at each strain of the series. The saddle, to twice those forces, came from a minimum-mode search that tested its curvature and order once but not its ends, and was mostly followed by relaxations across that mode and our own Newton steps along it. HSE06 and PBEsol each moved the atoms again, without strain. Each method has its own lattice and elastic constants, and its cutoff's middle is 570 eV in r²SCAN, 510 eV in HSE06 and 510 eV in PBEsol. Each relaxed cell was searched for lower electronic states. A strained one starts from the unstrained structure and magnetic order, so another form may come lower under strain. Dipoles come from the stress less the perfect supercell's, averaged over the defect's own symmetry. Charged formation energies have Kumagai and Oba's correction, with r²SCAN's static permittivity and its slope in the strain. Their dipoles take the band edge's own slope, in place of the program's estimated offset. A barrier is a plain difference of energies.", "known_error": "This kind missed its check against measurements. The main methods missed five measured migration volumes, all small, by 93% of their mean size on average. Only one was in a host with a gap, germanium, where r²SCAN has the right sign but over twice the size. No saddle's anisotropy was checked. A migration volume can depend on the supercell's size, mostly in oxides and Ge. In r²SCAN a larger supercell changed 13 of 77 migration volumes by over 10% and 0.5 Å³, with a median of 19% among those. Ten of them were among the 32 in oxides, and two among the five in Ge.", "definitions": "Strain and stress are positive in tension. The conventional cell's a lies along x and its b in the plane of x and y, and tensors are listed as xx, yy, zz, yz, xz and xy. The elastic dipole is minus the formation energy's slope in the strain, with the atoms' chemical potentials fixed. The relaxation volume is that energy's slope in the pressure, where 1 Å³ is 6.24 meV/GPa. It's the crystal's change of volume at a fixed number of sites. An atom's listed neighbours are only its nearest, and may leave out bonds that are over about a tenth longer. A charged defect's values depend on where its electrons go, and have the Fermi level tied to the valence band's top unless they name the conduction band. Where a strain splits either edge, dipoles and slopes take its mean. The barrier is the saddle's energy over the lowest form's, which needn't lie beside it, and leaves out the defect's formation. The migration dipole is the saddle's less the mean over the lowest form's orientations, and a positive migration volume means that pressure raises the barrier. Under biaxial strain the crystal is a film on the named plane with a free face, and under uniaxial stress a bar along the named direction with free sides, both by linear elasticity.", "notes": ["In its lowest form the added C has taken a site of N, and the atom between the sites is the N that it ousted.", "Another saddle on the path lay within 0.15 eV of this one, and could become the highest under strain.", "This charge needn't be the stable one at a given Fermi level.", "The series changes the barrier by more than the margin at which the search met another form. No such rival was strained, so at the larger strains this needn't be the barrier to travel.", "Without strain, one such path runs only along one line, or any equivalent one, and the search found none as low that spreads further.", "In r²SCAN the search for lower electronic states lowered the saddle by 0.05 eV, and the values are for that lower state."], "host_crystal": {"space_group": "Cmc2_1", "a_b_c_Å": {"r²SCAN": [8.885, 5.501, 4.856], "HSE06": [8.887, 5.506, 4.857], "PBEsol": [8.92, 5.517, 4.864]}, "volume_per_atom_Å3": {"r²SCAN": 11.87, "HSE06": 11.88, "PBEsol": 11.97}, "bulk_modulus_GPa": {"r²SCAN": 134, "HSE06": 143, "PBEsol": 123}, "elastic_constants_in_r²SCAN_GPa": {"C11": 322, "C12": 78, "C13": 51, "C22": 245, "C23": 31, "C33": 338, "C44": 144, "C55": 64, "C66": 79}, "band_gap_eV": {"r²SCAN": 5.63, "HSE06": 6.59, "PBEsol": 4.95}, "gap_under_pressure_meV_per_GPa": {"r²SCAN": 66.4, "HSE06": 57.8, "PBEsol": 64.8}}, "lowest_form": {"charge": -2, "net_spin_μB": 0, "structure_in_r²SCAN": {"point_group_within_0.1_Å": "1", "in_words": "One C has 1 N at 1.58 Å and 3 Si at 1.79 to 1.81 Å, and lies 0.18 Å from a site of N, which in the perfect crystal has 3 neighbours at a mean 1.73 Å. One N lies between the sites, with 1 C at 1.58 Å and 2 Si at 1.84 to 1.85 Å. The host's other largest moves are O by 0.56 Å, O by 0.38 Å and Si by 0.36 Å.", "nearest_atoms_Å": ["N 0.57 0.05 0.54", "C -0.57 -0.05 -0.54", "Si -1.70 1.16 0.14", "Si -0.27 0.05 -2.30", "Si -0.15 -1.63 0.22", "Si -0.17 0.05 2.23", "O 1.30 0.52 2.83", "O 1.30 -2.33 -0.24"]}, "Bader_charges_and_volumes_in_r²SCAN": "C -2.13 e and 15.6 Å³; N -1.66 e and 14.6 Å³; the perfect host's N -2.41 e and 17.5 Å³; the perfect host's O -1.70 e and 17.9 Å³; the perfect host's Si +3.26 e and 3.0 Å³", "elastic_dipole_eV": {"r²SCAN": [17.5, 10.3, 8.7, -3.6, -0.3, -1.8], "HSE06": [16.5, 9.0, 7.4, -3.6, -0.4, -1.7], "PBEsol": [15.8, 9.6, 7.5, -3.7, -0.5, -0.6]}, "relaxation_volume_Å3": {"r²SCAN": 14.0, "HSE06": 11.6, "PBEsol": 13.7}, "relaxation_volume_with_the_Fermi_level_at_the_conduction_band_Å3": {"r²SCAN": -7.3, "HSE06": -6.9, "PBEsol": -7.1}}, "saddle": {"charge": -2, "net_spin_μB": 0, "structure_in_r²SCAN": {"point_group_within_0.1_Å": "1", "in_words": "One C lies between the sites, with 3 Si at 1.94 to 2.08 Å and 1 N at 2.15 Å. One O has 2 Si at 1.62 to 1.67 Å, and lies 0.76 Å from a site of O, which in the perfect crystal has 2 neighbours at a mean 1.62 Å. The host's other largest moves are O by 0.53 Å and Si by 0.37 Å. The largest moments, in μB, are -0.10 on C.", "nearest_atoms_Å": ["O -0.16 -0.35 1.14", "C 0.16 0.35 -1.14", "Si -1.65 0.13 0.74", "Si 1.27 0.18 0.47", "Si 1.29 1.85 -1.65", "Si -1.34 1.67 -1.72", "N 1.80 0.33 -2.54", "O -0.07 2.64 -2.23"]}, "Bader_charges_and_volumes_in_r²SCAN": "C -1.70 e and 15.4 Å³; O -1.66 e and 16.0 Å³", "elastic_dipole_eV": {"r²SCAN": [12.3, 5.6, 10.6, 5.9, -0.3, 5.8], "HSE06": [10.5, 3.8, 9.3, 6.1, 0.0, 5.1], "PBEsol": [9.6, 5.2, 8.2, 6.5, 1.7, 5.3]}, "relaxation_volume_Å3": {"r²SCAN": 10.8, "HSE06": 8.2, "PBEsol": 9.5}, "relaxation_volume_with_the_Fermi_level_at_the_conduction_band_Å3": {"r²SCAN": -10.5, "HSE06": -10.3, "PBEsol": -11.2}}, "hop": {"largest_moves_between_its_ends": "C by (0.6, 0.5, -1.7) Å, O by (-0.1, 0.7, 0.9) Å and O by (0.0, 0.5, -0.8) Å", "barrier_eV": {"r²SCAN": 2.19, "HSE06": 2.35, "PBEsol": 2.16}, "migration_dipole_eV": {"r²SCAN": [-5.1, -4.7, 1.9, 5.9, -0.3, 5.8], "HSE06": [-6.0, -5.2, 2.0, 6.1, 0.0, 5.1], "PBEsol": [-6.2, -4.3, 0.8, 6.5, 1.7, 5.3]}, "migration_volume_Å3": {"r²SCAN": -3.2, "HSE06": -3.4, "PBEsol": -4.1}, "slopes_of_the_barrier": {"meV_per_%_of_biaxial_strain": {"(0 0 1)": {"r²SCAN": 102, "HSE06": 117, "PBEsol": 107}}, "meV_per_%_of_strain_under_uniaxial_stress": {"[1 0 0]": {"r²SCAN": 39, "HSE06": 45, "PBEsol": 50}}}, "classical_rates_with_an_assumed_prefactor_of_1e13_per_s": {"at_400_°C": {"log10_of_hops_per_s": {"r²SCAN": -3.4, "HSE06": -4.6, "PBEsol": -3.2}, "factor_at_1_GPa_of_pressure": {"r²SCAN": 1.4, "HSE06": 1.4, "PBEsol": 1.6}, "range_of_the_methods_in_decades": 1.4}}}, "agreement_of_the_methods": "Each of the defect's volumes and slopes has 3 methods. Of the 7 that aren't close to zero, they agree on every sign, and their range is a median 17% of the largest size.", "series_in_r²SCAN": {"hydrostatic_pressure": {"volume_change_%": [-1.5, 0.0, 1.5], "pressure_GPa": [1.95, 0.0, -2.08], "lowest_form": {"mean_distance_from_C_to_its_1_nearest_N_Å": [1.572, 1.579, 1.585]}, "saddle": {"mean_distance_from_C_to_its_3_nearest_Si_Å": [1.988, 1.995, 2.003]}, "barrier_eV": [2.16, 2.194, 2.241]}, "biaxial_strain_on_(0 0 1)": {"strain_%": [-2.0, -1.0, 0.0, 1.0, 2.0], "stress_GPa": [-6.44, -3.37, 0.0, 3.68, 7.53], "volume_change_per_unit_strain": 1.76, "lowest_form": {"mean_distance_from_C_to_its_1_nearest_N_Å": [1.574, 1.577, 1.579, 1.579, 1.578]}, "saddle": {"mean_distance_from_C_to_its_3_nearest_Si_Å": [1.974, 1.984, 1.995, 2.009, 2.029]}, "barrier_eV": [2.052, 2.107, 2.194, 2.31, 2.45]}, "uniaxial_stress_along_[1 0 0]": {"strain_%": [-1.0, 0.0, 1.0], "stress_GPa": [-2.91, 0.0, 2.94], "volume_change_per_unit_strain": 0.57, "lowest_form": {"mean_distance_from_C_to_its_1_nearest_N_Å": [1.579, 1.579, 1.578]}, "saddle": {"mean_distance_from_C_to_its_3_nearest_Si_Å": [1.988, 1.995, 2.004]}, "barrier_eV": [2.158, 2.194, 2.236]}}, "run_times": ["r²SCAN relaxation and search for lower states of the perfect supercell, in the DFT code (160 atoms): 101 s on 8 vCPUs (AMD EPYC).", "r²SCAN relaxation and search for lower states, in the DFT code (161 atoms): 151 s on 8 vCPUs (AMD EPYC 9755).", "r²SCAN relaxations and searches for lower states under strain of the perfect supercell, in the DFT code, 3 runs (160 atoms): 156 to 574 s each on 8 vCPUs (AMD EPYC).", "r²SCAN relaxations and searches for lower states under strain, in the DFT code (161 atoms): 3,656 s on 8 vCPUs (Intel Xeon).", "r²SCAN saddle search and search for lower states, in the DFT code (161 atoms): 8,205 s on 8 vCPUs (Intel Xeon).", "r²SCAN saddle searches and searches for lower states under strain, in the DFT code (161 atoms): 7,236 s on 8 vCPUs (Intel Xeon).", "HSE06 relaxation and search for lower states of the perfect supercell, in the DFT code (160 atoms): 24 s on one H200.", "HSE06 relaxation and search for lower states, in the DFT code (161 atoms): 25 s on one H100.", "HSE06 saddle search and search for lower states, in the DFT code (161 atoms): 70 s on one H100.", "PBEsol relaxation and search for lower states of the perfect supercell, in the DFT code (160 atoms): 53 s on 8 vCPUs (AMD EPYC).", "PBEsol relaxation and search for lower states, in the DFT code (161 atoms): 88 s on 8 vCPUs (AMD EPYC 9755).", "PBEsol saddle search and search for lower states, in the DFT code (161 atoms): 307 s on 8 vCPUs (AMD EPYC 9755)."]}